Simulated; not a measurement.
{"formula": "AgNb2Se4", "space_group": "P3m1", "property": "Bader charges", "method": {"name": "r²SCAN+rVV10, with Bader's analysis of the density", "program": "our DFT code", "known_error": "In our tests on over 100 crystals, our DFT code's and VASP's mean charges of an element differed by 0.01 e in the median, and by about 0.3 e at most, in perchlorates, where our DFT code's match a calculation with all the electrons."}, "notes": ["Sites are numbered by element in the order of the structure's list, and are given only where an element's atoms differ by 0.05 e or more.", "A Bader charge is not an oxidation state: in a salt it's usually smaller, and in an alloy it also counts how the atoms share the space.", "Our own script averages the atoms' charges, and gives any maximum of the density on a bond between two like atoms of a non-metal or metalloid to those atoms.", "Electrons between the atoms, as in an electride, count as an atom's unless the density has a maximum there."], "values": {"mean_charges_e": {"Ag": 0.33, "Nb": 1.45, "Se": -0.81}, "charges_of_unlike_sites_e": {"Se1": -0.77, "Se2": -0.81, "Se3": -0.89, "Se4": -0.76}, "mean_basin_volumes_Å3": {"Ag": 21.1, "Nb": 14.2, "Se": 24.9}}, "structure": {"cell": {"a": 3.498, "c": 14.078}, "sites": [["Ag", "1a", 0, 0, 0], ["Nb", "1a", 0, 0, 0.2522], ["Nb", "1b", "1/3", "2/3", 0.7047], ["Se", "1a", 0, 0, 0.5895], ["Se", "1a", 0, 0, 0.8214], ["Se", "1b", "1/3", "2/3", 0.1338], ["Se", "1b", "1/3", "2/3", 0.3675]], "relaxed_in": "r²SCAN+rVV10", "starting_structure": "a calculated one, made by putting other elements into a structure from the Materials Project or the Crystallography Open Database and relaxing it with the learned potential PET-OMat"}, "ground_state": {"method": "r²SCAN+rVV10", "program": "our DFT code", "energy_above_hull_meV_per_atom": 38, "magnetic_order": "none"}, "run_times": {"this_property": ["Our DFT code, r²SCAN+rVV10 single point with Bader charges (7 atoms, 784 k-points): 41 s on 4 vCPUs (AMD EPYC)."]}}